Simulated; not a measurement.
{"formula": "Na2BiInSe4", "space_group": "P2/m", "property": "electric field gradients and quadrupole couplings", "method": {"name": "r²SCAN+rVV10", "program": "dft", "known_error": "In our tests on 74 crystals, 83 quadrupole couplings of various elements lay typically 10% from the measured ones, and within 25% four times in five, though small ones can be far off."}, "notes": ["The gradients are for atoms at rest. Vzz is the tensor's principal value of largest size. A coupling is the size of eQVzz/h, for the isotope's tabulated quadrupole moment Q (Stone, IAEA, INDC(NDS)-0833, 2021, and for Bi arXiv:2503.19488). A site's number counts its element's sites in the structure's order. The gradients are calculated with harder PAW data than usual, which can change the gradients at elements other than Bi by about a tenth.", "Spin–orbit coupling is left out, which can move the gradients at and beside Bi and In. In our tests it moved some heavy elements' by next to nothing, and Bi's in Bi₂Se₃ by over half."], "caution": "Some of these results are doubtful; see the notes after them.", "values": {"sites": {"Na1": {"Vzz_1e21_V_per_m2": -0.084, "asymmetry": 0.48, "isotope": "23Na", "quadrupole_coupling_size_MHz": 0.212, "highest_NQR_line_MHz": 0.11}, "Na2": {"Vzz_1e21_V_per_m2": -0.22, "asymmetry": 0.34, "isotope": "23Na", "quadrupole_coupling_size_MHz": 0.548, "highest_NQR_line_MHz": 0.279}, "Bi": {"Vzz_1e21_V_per_m2": 2.32, "asymmetry": 0.46, "Vzz_axis": "at 51° to its shortest bond (to Se)", "isotope": "209Bi", "quadrupole_coupling_size_MHz": 23.7, "highest_NQR_line_MHz": 3.88}, "In": {"Vzz_1e21_V_per_m2": 0.74, "asymmetry": 0.78, "isotope": "115In", "quadrupole_coupling_size_MHz": 13.9, "highest_NQR_line_MHz": 2.2}, "Se1": {"Vzz_1e21_V_per_m2": 3.54, "asymmetry": 0.39}, "Se2": {"Vzz_1e21_V_per_m2": 4.56, "asymmetry": 0.99}}}, "structure": {"cell": {"a": 7.085, "b": 4.074, "c": 7.342, "beta": 108.65}, "sites": [["Na", "1a", 0, 0, 0], ["Na", "1e", 0.5, 0.5, 0], ["Bi", "1f", 0, 0.5, 0.5], ["In", "1g", 0.5, 0, 0.5], ["Se", "2m", 0.2595, 0, 0.737], ["Se", "2n", 0.2709, 0.5, 0.2724]], "relaxed_in": "r²SCAN+rVV10", "starting_structure": "a calculated one from the Alexandria database"}, "ground_state": {"method": "r²SCAN+rVV10", "program": "dft", "energy_above_hull_meV_per_atom": 14, "magnetic_order": "none"}, "notes_on_the_results": {"notes": ["By Löwdin's projections, Bi's p orbital along the axis of Vzz holds 0.76 electrons, and the two across it 0.75 each on average. These counts move charge from anions to cations, so they compare only between sites with like neighbours, and to about 0.03 electron. In our tests an imbalance of under 0.2 electron followed the gradient poorly.", "Where the asymmetry is near 1, Vzz's sign and axis say little.", "The remaining notes are on the crystal's structure and ground state.", "Spin–orbit coupling narrows the gap in r²SCAN+rVV10 little, if at all. In our tests on such compounds of Pb, Bi or Po, that gap was typically 20 to 30% narrower than HSE06's, which may itself be too wide."]}, "run_times": {"this_property": ["r²SCAN+rVV10 single point with electric field gradients (8 atoms, 200 k-points, 800 eV cutoff): 56 s on 4 vCPUs (Intel Xeon).", "r²SCAN+rVV10 single point (8 atoms, 200 k-points): 36 s on 4 vCPUs (Intel Xeon).", "Together these used 6.1 vCPU-minutes."]}}